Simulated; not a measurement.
{"formula": "Te", "space_group": "C2/m", "property": "Seebeck coefficient against doping and temperature", "of": {"carriers": "holes"}, "method": {"name": "Boltzmann equation at a constant relaxation time, on r²SCAN's bands with spin–orbit coupling and without rVV10", "program": "The DFT code and BoltzTraP2 26.3.1", "known_error": "In our tests on six undoped semimetals at 300 K, it had the wrong sign in four, and missed the measured coefficients by 9 to 177 μV/K. In later tests with the DFT code on ScAs and WSi₂, whose bands overlap by over 1 eV, it had the right signs, and missed their small coefficients by up to 7 μV/K. Our only test on a doped crystal whose bands overlap by over 0.1 eV in r²SCAN was Cu₃SbSe₄, which is really a semiconductor, and there it missed measured coefficients by up to 340 μV/K."}, "notes": ["BoltzTraP2 interpolated the bands from 647 k-points that symmetry leaves distinct, and misses further points near the edges by about 60 meV.", "Each mass is that of one parabolic band with as many holes and the same conductivity or Seebeck coefficient. Those are of the holes alone, and count the undoped crystal's own among them.", "The values without an axis are for grains of all orientations side by side. In so low a symmetry the axes are the conductivity's principal ones, which are found anew at each doping and temperature.", "While one sign of carrier conducts, the coefficient depends on how the relaxation time changes with energy, and not on its length. The second set of values has scattering in proportion to the density of states, which in doped crystals missed measurements by more, nearly always falling short, and sometimes had the wrong sign. Among undoped semimetals it had the measured sign in CoSi, NbP, NbAs, TaAs and ScAs, but on r²SCAN's bands not in Fe₂VAl.", "Doping only moves the Fermi level in the static crystal's bands, which is crude at 10²¹ per cm³. Phonon drag and polarons are left out, and whether the crystal can be so doped or so heated isn't calculated."], "caution": "Some of these results are doubtful; see the notes after them.", "structure": {"cell": {"a": 7.538, "b": 4.272, "c": 5.968, "beta": 90.81}, "sites": [["Te", "2a", 0, 0, 0], ["Te", "4i", 0.3119, 0, 0.3381]], "relaxed_in": "r²SCAN+rVV10", "starting_structure": "a calculated one from the Materials Project"}, "values": {"seebeck_coefficient_microvolt_per_K": null}, "ground_state": {"method": "r²SCAN+rVV10", "program": "dft", "energy_above_hull_meV_per_atom": 58, "magnetic_order": "none"}, "notes_on_the_results": {"notes": ["The interpolation misses further points near the edges by about 60 meV, which is more than our check allows. So the figures are only a guide, and aren't counted as this crystal's values.", "The undoped crystal's own electrons and holes change the coefficient by 10 μV/K or more up to 10²⁰ per cm³ at 300 K, up to 10²⁰ at 600 K and up to 10²¹ at 900 K, and the second set's often at heavier doping and lower temperature too. Those values hang on the overlap, and on giving electrons and holes the same relaxation time. r²SCAN can close a real gap.", "The bands have an overlap of 0.38 eV, against an overlap of 0.45 eV without spin–orbit coupling. A narrow gap or an overlap can change much with the method, and these results with it.", "Within 0.3 eV of their top, the valence bands have maxima at a point near k = (1, 0.29, −0.5) (2 valleys), at a point near k = (0.75, 0.15, −0.35) (4 valleys, 0.11 eV lower), at a point near k = (0.85, 0.35, 0.45) (4 valleys, 0.14 eV lower), at a point near k = (0.46, 0.15, 0.15) (4 valleys, 0.21 eV lower) and further off at other points. Here k is in the reciprocal axes of the conventional cell. Valleys with a barrier of under 15 meV between them count as one.", "If the real crystal has a gap, even HSE06 may leave it too narrow or closed, since the structure was relaxed without one, which can move the bonds that set it.", "The undoped values hang on the overlap, and the coefficient above all on the assumption that electrons and holes have the same relaxation time.", "The highest power factor is sought among the dopings of 10¹⁷ to 10²¹ per cm³ that give the coefficient the carriers' own sign, and leave the Fermi level within 0.5 eV of the overlap. At 600 and 900 K it is still rising at one of those limits. At 300 and 600 K its coefficient is under 100 μV/K in size, so the carriers' own conduction of heat would leave a poor thermoelectric.", "The remaining notes are on the crystal's structure and ground state.", "The crystal lies 58 meV per atom above another structure of this formula, a measured one (COD 9008580) in space group P3_221, whose strongest bonds, judged by their lengths, form chains.", "Spin–orbit coupling takes the ground state's density of states at the Fermi level from 0.16 to 0.20 per eV per atom."]}, "run_times": {"this_property": ["r²SCAN single point (3 atoms, 96 k-points): 4 s on 4 vCPUs (AMD EPYC).", "r²SCAN single point (3 atoms, 2,560 k-points): 10 s on 16 vCPUs (AMD EPYC).", "r²SCAN single point with band energies, 3 runs (3 atoms, 480 k-points): from 8 s (bands at 80 k-points) to 19 s (bands at 612 k-points) on 4 vCPUs (AMD EPYC), summing to 36 s.", "r²SCAN single point with band energies (3 atoms, 480 k-points, bands at 2,188 k-points): 12 s on 16 vCPUs (AMD EPYC).", "r²SCAN+SOC single point with band energies, 3 runs (3 atoms, 600 k-points): from 13 s (bands at 113 k-points) to 21 s (bands at 307 k-points) on 16 vCPUs (AMD EPYC), summing to 50 s.", "BoltzTraP2, band interpolation and Boltzmann transport (3 atoms, 6 bands, 647 irreducible k-points): 8 s on 4 vCPUs (Intel Xeon).", "BoltzTraP2, band interpolation and search for valleys (3 atoms, 6 bands, 647 irreducible k-points): 6 s on 4 vCPUs (Intel Xeon).", "Together these used 23 vCPU-minutes."]}}